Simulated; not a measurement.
{"formula": "Cs3ErF6", "space_group": "C2/m", "property": "refractive index and optical absorption", "method": {"name": "r²SCAN by independent particles, moved to HSE06's gap, without excitons, local fields, phonons or spin–orbit coupling", "program": "our DFT code", "known_error": "We have no test with 4f electrons held in the core, and in our tests on 54 other crystals with direct gaps over 1.2 eV, it missed the refractive index measured below the gap by 3% on average."}, "notes": ["The 4f electrons of Er are held in the core, so every transition from or to them is missing, and the real crystal can absorb light below these onsets.", "The onsets rest on HSE06's gap, which is too narrow in such halides, and leave out excitons, which lower a real edge and so take back part of that error. In our tests on five, that gap lay from 1.5 eV under the measured edge of absorption to 0.3 above it.", "The remaining notes are on the crystal's structure and ground state.", "Er is calculated as trivalent, with its 4f electrons held in the core, so their moment and levels are left out. Its PAW file is pslibrary's, regenerated with an added f projector that was set by agreement with VASP.", "The gap in r²SCAN is usually too narrow, but the 4f levels that are left out, above all Pr's and Tb's, can really lie inside a wide gap, and make the real one narrower still."], "caution": "The crystal's structure or ground state is in some doubt; see the notes after the results.", "structure": {"cell": {"a": 11.738, "b": 6.801, "c": 7.06, "beta": 123.7}, "sites": [["Cs", "2a", 0, 0, 0], ["Cs", "4i", 0.2439, 0, 0.7329], ["Er", "2d", 0, 0.5, 0.5], ["F", "4i", 0.2957, 0, 0.1976], ["F", "8j", 0.0595, 0.2781, 0.3546]], "relaxed_in": "r²SCAN", "starting_structure": "a calculated one from the Alexandria database"}, "values": {"refractive_index_at_long_wavelengths": 1.48, "electronic_permittivity": 2.18, "refractive_index_at_589_nm": 1.48, "birefringence_at_long_wavelengths": 0.001, "birefringence_at_589_nm": 0.001, "abbe_number": 85, "onset_of_direct_absorption_at_1_per_μm_eV": 8.38, "onset_above_band_gap_eV": 0.22, "onset_of_direct_absorption_at_10_per_μm_eV": 9.48, "direct_absorption_at_589_nm_per_μm": 0, "efficiency_of_an_ideal_solar_cell_0.5_μm_thick_by_direct_absorption_percent": 0.0}, "ground_state": {"method": "r²SCAN", "program": "our DFT code", "energy_above_hull_meV_per_atom": 0, "magnetic_order_without_4f_moments": "none"}, "notes_on_the_results": {"notes": ["Every transition is moved up by 1.19 eV, which makes the least direct gap 8.27 eV, as in HSE06. The band gap in HSE06 is 8.16 eV, and without phonons nothing is absorbed between the two.", "The transition across r²SCAN's least direct gap, at Γ, is weak: its Kane energy 2|p|²/m is 0.71 eV, as a mean over polarisations. The first transition at that point whose mean Kane energy is 1 eV or more lies 0.09 eV higher.", "Some polarisation reaches 1 per μm at 8.32 eV, and at 8.40 eV all of them do, a spread of 0.08 eV. The first polarisation lies at 60° from c and the last along b, 90° apart.", "Up to 15 eV, the mean ε₂, smoothed by 0.1 eV, has peaks of 2.8 at 11.2 eV and 4.4 at 14.8 eV.", "The remaining notes are on the crystal's structure and ground state.", "Learned potentials relaxed some other structures of this formula and put them higher, and DFT didn't calculate them, so one may still be lower."]}, "run_times": {"this_property": ["Our DFT code, HSE06 single point with band energies (10 atoms, 3×3×3 k-mesh, bands at 6 k-points): 70 s on 16 vCPUs (Intel Xeon).", "Our DFT code, r²SCAN single point with independent-particle optics (10 atoms, 4×4×4 k-mesh, 96 bands, k·p interpolation between the k-points): 64 s on 4 vCPUs (Intel Xeon).", "Our DFT code, r²SCAN single point with independent-particle optics (10 atoms, 4×4×4 k-mesh, 1 k-point for the optics, 36 empty bands): 19 s on 4 vCPUs (Intel Xeon).", "Together these used 24 vCPU-minutes."]}}